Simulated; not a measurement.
{"formula": "Mg30CrSnO32", "space_group": "P4/mmm", "property": "magnetic ground state among collinear orders", "method": {"name": "r²SCAN+U (U = 1 eV on Cr)", "program": "dft", "known_error": "On oxides and halides with a U in our tests, it told rightly whether a magnet has a net moment or is an antiferromagnet in 158 of 184, missed measured ordered moments by 0.3 μB on average, and gave an order to 10 of 11 that really have none. Its competing phases and elements may have used any of our builds. Put on one zero, their energies agreed within 0.13 meV per atom in nine of ten, but about one magnetic run in fifty ended in another state."}, "notes": ["The moments are spins alone, and a site's is that within a sphere whose radius is about 0.4 of its atom's shortest bond.", "The values with spin–orbit coupling rest on a further run, with no atom moved and the spins started along c. All the others leave it out.", "In our tests on oxides, the gap in r²SCAN with a U missed measured ones by 0.5 eV on average, and was about as often too wide as too narrow."], "caution": "Some of these results are doubtful; see the notes after them.", "structure": {"cell": {"a": 8.522, "c": 8.483}, "sites": [["Mg", "1a", 0, 0, 0], ["Mg", "1b", 0, 0, 0.5], ["Mg", "2e", 0, 0.5, 0.5], ["Mg", "2f", 0, 0.5, 0], ["Mg", "4j", 0.2491, 0.2491, 0], ["Mg", "4k", 0.2455, 0.2455, 0.5], ["Mg", "8s", 0.2493, 0, 0.2494], ["Mg", "8t", 0.2439, 0.5, 0.2457], ["Cr", "1c", 0.5, 0.5, 0], ["Sn", "1d", 0.5, 0.5, 0.5], ["O", "2g", 0, 0, 0.2495], ["O", "2h", 0.5, 0.5, 0.2316], ["O", "4i", 0, 0.5, 0.2481], ["O", "4l", 0.2479, 0, 0], ["O", "4m", 0.2465, 0, 0.5], ["O", "4n", 0.2386, 0.5, 0], ["O", "4o", 0.2296, 0.5, 0.5], ["O", "8r", 0.2505, 0.2505, 0.2502]], "relaxed_in": "r²SCAN+U (U = 1 eV on Cr)", "starting_structure": "a calculated one from the Materials Project"}, "values": {"magnetic_order": "antiferromagnetic", "kind_of_order_is_decided_in_this_method": true, "net_moment_μB_per_formula_unit": 0.0, "site_moments_μB": {"Cr": [3.04, -3.04]}, "with_spin_orbit": {"sizes_of_spin_moments_μB": {"Cr": 3.04}}, "without_it_on_the_same_k_points": {"sizes_of_spin_moments_μB": {"Cr": 3.04}}, "list_of_orders": [{"order": "the ground state's order (spins opposed in all of the Cr–Cr pairs at 8.48 Å and none at 8.52 Å)", "energy_meV_per_magnetic_atom": -3.4}, {"order": "spins opposed in all of the Cr–Cr pairs at 8.48 Å and half at 8.52 Å", "energy_meV_per_magnetic_atom": -3.4}, {"order": "spins opposed in all of the Cr–Cr pairs at 8.48 Å and all at 8.52 Å", "energy_meV_per_magnetic_atom": -3.3}, {"order": "parallel spins", "energy_meV_per_magnetic_atom": 0}]}, "ground_state": {"method": "r²SCAN+U", "program": "dft", "energy_above_hull_meV_per_atom": 87}, "notes_on_the_results": {"notes": ["By their coarse meshes of k-points, the list's energies can be several meV off.", "Spins are opposed in all of the Cr–Cr pairs at 8.48 Å and in none at 8.52 Å. The spins form alternating (001) layers, 8.5 Å apart. With its spins parallel, the net moment is 4.00 μB per formula unit, which counts the spin outside the spheres too.", "This is the lowest state found from six collinear starts. The list's distances and energies, per Cr, are from rougher runs with fewer k-points, on the structure relaxed from parallel spins. With the full k-points, and relaxed only where that promised a gain, this state lies 3.3 meV per Cr below parallel spins. Relaxing this order promised next to no gain, so its structure is the one to which the parallel start relaxed. The list leaves out further states, from 0.0 up.", "The electrons with a U may settle in several states, and this is the lowest that a search found in this cell."]}}